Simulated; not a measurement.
{"formula": "ZrSiO4", "space_group": "I4_1/amd", "property": "a dopant's or impurity's charge states, levels and formation energy", "of": {"defect": "Fe on Zr's site"}, "series": ["Guests on Zr's site in ZrSiO4 (I4_1/amd)", "Fe on Zr's site in different crystals"], "results": {"r²SCAN": {"method": {"name": "r²SCAN supercell at one k-point, searched from several starting structures in PBEsol, corrected for its size, and set against HSE06's band edges", "program": "VASP 6.6.1 for the supercells and the alignment of the band edges, and our DFT code for the host's permittivities, gap in HSE06 and competing phases, with our own scripts for the search, the relaxations and the size correction", "known_error": "As it's run here, against 45 measured levels of 3d metals on a site (19 in Si or Ge), this method was 0.21 eV off on average, or 17% of the gap (101% at worst), and mostly too high, where guessing mid-gap is 24% off. Any that it didn't find in the gap (8) count as at its edge. That missed our pass mark, since it often mistook the change from one guest to another. As it's run here, 30 levels of 3d metals were 0.19 eV from measured ones on average, or 22% of their mean depth, and mostly too high. Any that it didn't find in the gap (1) count as at its edge. The tests of the method as it's run here weren't blind: the calculation, and our rules for which values count, were refined after results on those cases had been seen, though nothing was fitted to them. With earlier builds and no larger supercell, a blind test passed our mark on 28 levels of Ti to Cu, nearly all in tetrahedral semiconductors, whose depths were 0.18 eV from measured ones on average (21% of the mean depth), though both in gaps of over 3.5 eV were 0.8 eV too high. Formation energies were checked only for 8 interstitial 3d metals in Si, and were 0.43 eV (16%) from measured ones on average, and mostly too low.", "formation_energies": "They are VASP's, and aren't shifted to our DFT code's, since no repeat in that code gave one. Only one of the host's elements is set by our DFT code's formation energy of the host. VASP's PAW files here are lighter, and on 247 binary compounds such files' formation energies differed from our DFT code's by 2% on average, but by up to 0.6 eV an ion in oxides."}, "values": {"stable_charges": null, "transition_levels": null, "formation_energy_with_fermi_level_at_valence_band_top_eV": null, "formation_energy_with_fermi_level_in_mid_gap_eV": null}}, "HSE06": {"method": {"name": "HSE06 supercell at one k-point, with the atoms relaxed from where r²SCAN left them after a search in PBEsol, and corrected for its size", "program": "Our DFT code, after the semilocal runs in VASP 6.6.1, with our own scripts for the search, the relaxations and the size correction", "known_error": "As it's run here, against 45 measured levels of 3d metals on a site (19 in Si or Ge), this method was 0.18 eV off on average, or 16% of the gap (101% at worst), where guessing mid-gap is 24% off. Any that it didn't find in the gap (7) count as at its edge. That missed our pass mark, since it often mistook the change from one guest to another. As it's run here, 30 levels of 3d metals were 0.18 eV from measured ones on average, or 21% of their mean depth. Any that it didn't find in the gap (5) count as at its edge. The tests of the method as it's run here weren't blind: the calculation, and our rules for which values count, were refined after results on those cases had been seen, though nothing was fitted to them."}, "values": {"stable_charges": null, "transition_levels": null}}, "DD-RSH-CAM": {"method": {"name": "DD-RSH-CAM supercell at one k-point, with the atoms relaxed from where r²SCAN left them after a search in PBEsol, and corrected for its size", "program": "Our DFT code, after the semilocal runs in VASP 6.6.1, with our own scripts for the search, the relaxations and the size correction", "known_error": "As it's run here, against 42 measured levels of 3d metals on a site (19 in Si or Ge), this method was 0.23 eV off on average, or 19% of the gap (89% at worst), where guessing mid-gap is 24% off. Any that it didn't find in the gap (7) count as at its edge. That missed our pass mark, since it often mistook the change from one guest to another. It gave no value for 3 more. As it's run here, 27 levels of 3d metals were 0.44 eV from measured ones on average, or 51% of their mean depth. We count that as a miss. Any that it didn't find in the gap (7) count as at its edge. It gave no value for 3 more, which may be the harder ones. The tests of the method as it's run here weren't blind: the calculation, and our rules for which values count, were refined after results on those cases had been seen, though nothing was fitted to them."}, "values": {"stable_charges": null, "transition_levels": null}}}, "agreement": "No functional gave this defect settled charges or levels, so there are none to compare. At a charge of +2 their spins differ, with a net moment of 0 μB in r²SCAN, 4 μB in HSE06 and 4 μB in DD-RSH-CAM.", "explaining_quantities": {"about": "These are for the first supercell, and the charges that came out stable, except those whose energy is only an estimate. Each functional relaxes from the last one's structure, and stops once it's predicted to gain under 8 meV more (16 in r²SCAN, after its first step), so distances may be a few hundredths of an Å off its own minimum, or still the last one's. One k-point can split bonds that should be equal, by as much as 6% for a soft centre in a narrow gap, and so a splitting of that size doesn't show a real distortion. A guest's move off its site may be false too. Orbitals are Kohn–Sham ones at the supercell's one k-point, which misses the band edges, and count from that functional's own valence-band top with no correction for the cell's charge, so they aren't transition levels. The nearest atoms needn't all be bonded.", "host_band_edges_on_r²SCAN's_structure_with_the_mean_potentials_aligned": {"r²SCAN": {"valence_band_top_eV": 0.0, "conduction_band_bottom_eV": 5.23}, "HSE06": {"valence_band_top_eV": -0.82, "conduction_band_bottom_eV": 5.63}}, "r²SCAN": {"moments_and_shares": "within VASP's atomic spheres", "nearest_atoms_of_the_replaced_atom_Å": {"O": [2.13, 2.13, 2.13, 2.13, 2.28, 2.28, 2.28, 2.28]}, "by_charge": {"+2": {"is_settled": false, "nearest_atoms_Å": {"O": [1.58, 1.76, 1.8, 1.93, 1.95, 2.74, 2.75, 2.89]}, "guest_off_its_site_Å": 0.6, "largest_move_of_a_host_atom_Å": 1.18, "the_cell's_moment_μB": 0, "highest_filled_orbital": {"eV": 0.16, "percent_on_the_guest": 4}, "lowest_empty_orbital": {"eV": 0.78, "percent_on_the_guest": 53}}, "-1": {"is_settled": false, "no_atom_moved_in_this_functional": true, "nearest_atoms_Å": {"O": [2.09, 2.09, 2.09, 2.09, 2.31, 2.31, 2.35, 2.35]}, "guest_off_its_site_Å": 0.02, "largest_move_of_a_host_atom_Å": 0.06, "the_cell's_moment_μB": 5, "moment_on_the_guest_μB": 4.19, "highest_filled_orbital": {"eV": 0.09, "percent_on_the_guest": 0}, "lowest_empty_orbital": {"eV": 2.46, "percent_on_the_guest": 91}}, "-2": {"is_settled": false, "nearest_atoms_Å": {"O": [2.13, 2.13, 2.14, 2.18, 2.25, 2.28, 2.61, 2.61]}, "guest_off_its_site_Å": 0.17, "largest_move_of_a_host_atom_Å": 0.19, "the_cell's_moment_μB": 4, "moment_on_the_guest_μB": 3.69, "highest_filled_orbital": {"eV": 3.93, "percent_on_the_guest": 95}, "lowest_empty_orbital": {"eV": 5.18, "percent_on_the_guest": 84}}}}, "HSE06": {"moments_and_shares": "Hirshfeld's and Voronoi's, in our DFT code", "nearest_atoms_of_the_replaced_atom_Å": {"O": [2.14, 2.14, 2.14, 2.14, 2.27, 2.27, 2.27, 2.27]}, "by_charge": {"+2": {"is_settled": false, "nearest_atoms_Å": {"O": [1.84, 2.04, 2.05, 2.09, 2.14, 2.19, 2.4], "Si": [2.78]}, "guest_off_its_site_Å": 0.46, "largest_move_of_a_host_atom_Å": 1.39, "the_cell's_moment_μB": 4, "moment_on_the_guest_μB": 4.24, "highest_filled_orbital": {"eV": 0.11, "percent_on_the_guest": 0}, "lowest_empty_orbital": {"eV": 2.25, "percent_on_the_guest": 1}}, "-1": {"is_settled": false, "nearest_atoms_Å": {"O": [2.09, 2.09, 2.1, 2.1, 2.3, 2.3, 2.34, 2.34]}, "guest_off_its_site_Å": 0.02, "largest_move_of_a_host_atom_Å": 0.05, "the_cell's_moment_μB": 5, "moment_on_the_guest_μB": 4.31, "highest_filled_orbital": {"eV": 0.08, "percent_on_the_guest": 0}, "lowest_empty_orbital": {"eV": 4.13, "percent_on_the_guest": 87}}, "-2": {"is_settled": false, "nearest_atoms_Å": {"O": [2.15, 2.15, 2.16, 2.19, 2.27, 2.29, 2.6, 2.6]}, "guest_off_its_site_Å": 0.16, "largest_move_of_a_host_atom_Å": 0.2, "the_cell's_moment_μB": 4, "moment_on_the_guest_μB": 3.71, "highest_filled_orbital": {"eV": 3.07, "percent_on_the_guest": 88}, "lowest_empty_orbital": {"eV": 6.46, "percent_on_the_guest": 0}}}}, "DD-RSH-CAM": {"moments_and_shares": "Hirshfeld's and Voronoi's, in our DFT code", "nearest_atoms_of_the_replaced_atom_Å": {"O": [2.14, 2.14, 2.14, 2.14, 2.27, 2.27, 2.27, 2.27]}, "by_charge": {"+2": {"is_settled": false, "nearest_atoms_Å": {"O": [1.84, 2.05, 2.06, 2.09, 2.12, 2.19, 2.44], "Si": [2.78]}, "guest_off_its_site_Å": 0.47, "largest_move_of_a_host_atom_Å": 1.42, "the_cell's_moment_μB": 4, "moment_on_the_guest_μB": 4.45, "highest_filled_orbital": {"eV": 0.12, "percent_on_the_guest": 0}, "lowest_empty_orbital": {"eV": 4.4, "percent_on_the_guest": 1}}, "0": {"is_settled": false, "nearest_atoms_Å": {"O": [2.0, 2.09, 2.09, 2.14, 2.14, 2.15, 2.44], "Si": [2.76]}, "guest_off_its_site_Å": 0.28, "largest_move_of_a_host_atom_Å": 0.29, "the_cell's_moment_μB": 4, "moment_on_the_guest_μB": 4.5, "highest_filled_orbital": {"eV": 0.05, "percent_on_the_guest": 0}, "lowest_empty_orbital": {"eV": 3.84, "percent_on_the_guest": 1}}, "-1": {"is_settled": false, "nearest_atoms_Å": {"O": [2.1, 2.1, 2.11, 2.11, 2.29, 2.3, 2.33, 2.34]}, "guest_off_its_site_Å": 0.02, "largest_move_of_a_host_atom_Å": 0.05, "the_cell's_moment_μB": 5, "moment_on_the_guest_μB": 4.52, "highest_filled_orbital": {"eV": 0.08, "percent_on_the_guest": 0}, "lowest_empty_orbital": {"eV": 6.89, "percent_on_the_guest": 85}}, "-2": {"is_settled": false, "nearest_atoms_Å": {"O": [2.17, 2.17, 2.18, 2.21, 2.27, 2.29, 2.58, 2.58]}, "guest_off_its_site_Å": 0.15, "largest_move_of_a_host_atom_Å": 0.19, "the_cell's_moment_μB": 4, "moment_on_the_guest_μB": 3.78, "highest_filled_orbital": {"eV": 2.56, "percent_on_the_guest": 86}, "lowest_empty_orbital": {"eV": 7.98, "percent_on_the_guest": 0}}}}}, "structure": {"host": {"relaxed_in": "r²SCAN", "relaxed_by": "our DFT code", "origin_choice": 2, "cell": {"a": 6.623, "c": 5.988}, "sites": [["Zr", "4a", 0, 0.75, 0.125], ["Si", "4b", 0, 0.25, 0.375], ["O", "16h", 0, 0.066, 0.1958]], "starting_structure": "a measured one from the Crystallography Open Database"}, "defect_in_r²SCAN": {"supercell_vectors_Å": [[6.623, -6.623, 5.988], [6.623, 6.623, 5.988], [-6.623, -6.623, 5.988]], "the_16_nearest_atoms_from_the_guest_by_charge_Å": {"+2, not settled": [["O", -0.58, 1.45, -0.28], ["O", 1.7, 0.19, -0.41], ["O", -0.43, -1.7, 0.39], ["O", 0.68, 0.28, 1.79], ["O", -0.37, -0.68, -1.79], ["O", -1.82, 0.32, 2.02], ["O", -2.7, 0.27, -0.45], ["O", -0.55, 1.81, -2.19], ["Si", -0.53, 0.3, 2.93], ["Si", -0.49, 0.4, -3.01], ["Zr", 2.88, 0.32, 1.51], ["Si", 2.9, 0.29, -1.58], ["Zr", -0.49, -2.9, -1.56], ["Si", -0.49, -2.95, 1.48], ["O", 2.81, -1.76, 1.04], ["O", 1.6, -2.93, -1.11]], "-1, not settled": [["O", -2.05, 0.0, -0.38], ["O", 2.05, 0.0, -0.38], ["O", 0.0, 2.05, 0.42], ["O", 0.0, -2.05, 0.42], ["O", 0.0, 1.24, -1.94], ["O", 0.0, -1.25, -1.94], ["O", -1.25, 0.0, 1.99], ["O", 1.25, 0.0, 1.99], ["Si", 0.0, 0.0, -2.96], ["Si", 0.0, 0.0, 3.0], ["Si", -3.26, 0.0, -1.46], ["Si", 3.26, 0.0, -1.46], ["Zr", 0.0, 3.27, -1.46], ["Si", 0.0, 3.26, 1.5], ["Si", 0.0, -3.26, 1.5], ["Zr", 0.0, -3.28, -1.46]], "-2, not settled": [["O", 2.12, -0.02, -0.21], ["O", -2.12, -0.02, -0.21], ["O", 0.0, 2.07, 0.55], ["O", 0.0, -2.1, 0.55], ["O", 0.0, -1.27, -1.86], ["O", 0.0, 1.27, -1.9], ["O", 1.31, -0.01, 2.26], ["O", -1.31, -0.01, 2.26], ["Si", 0.0, -0.01, -2.85], ["Si", 0.0, -0.01, 3.17], ["Zr", 0.0, 3.25, -1.31], ["Zr", 0.0, -3.27, -1.31], ["Si", 3.3, -0.02, -1.31], ["Si", -3.3, -0.02, -1.31], ["Zr", 3.24, -0.01, 1.65], ["Zr", -3.24, -0.02, 1.65]]}}}, "notes": {"on all the methods": ["Charges from +2 to −4 were calculated, in a supercell of 96 atoms whose images lie 11.1 Å apart. There, at one mean-value k-point, away from Γ, VASP relaxed 51 defect structures with PBEsol, and then, with r²SCAN, the best at each charge that the defect held. A relaxation stops, often at its first step in the second functional, once it is predicted to gain under 4 meV more in the first or 8 meV in the second (16 after its first step), and that gain is counted. One that runs out of steps may have up to 50 meV left. The size correction (after Kumagai and Oba) uses a static permittivity of 11.9 to 12.6 by axis.", "Only the nearest neighbours are listed, so longer bonds may be left out.", "Every value leaves out spin–orbit coupling, which in r²SCAN hardly changes the host's gap.", "The host was relaxed with its symmetry kept. On a coarser k-mesh that both codes took, VASP's gap with the supercell's PAW files differs from our DFT code's in HSE06 by +0.007 eV (+0.1%), and in DD-RSH-CAM by +0.024 eV (+0.3%).", "DD-RSH-CAM's share of exact exchange comes from the electronic permittivity in r²SCAN, and wasn't made self-consistent. Fitted to the screening in the random-phase approximation on r²SCAN's bands, its inverse range is 1.47 Å⁻¹.", "The search can miss a lower structure. In the quickest 59 settled defects of a random sample, twelve further random starting structures at each charge that they held lowered the least energy at some Fermi level by over 0.1 eV in 8, in r²SCAN's first supercell, and by up to 1.3 eV (26% of that gap). This record's search had no such random structures.", "To scale any error here, 0.1 eV is 1.6% of this crystal's gap in HSE06. The tests and other runs of ours that the methods' notes cite mostly used earlier builds of the programs."], "on r²SCAN": ["At a charge of +2, HSE06's search found another spin lower, by up to 2.28 eV. That may not have been run or counted in r²SCAN, so its energy there may be too high, and a level wrong or missing.", "The band edges are HSE06's, by our DFT code, 6.4 eV apart, with the top placed by VASP. Aligned by the mean electrostatic potential, HSE06's valence-band top lies 0.82 eV below r²SCAN's, and its conduction-band bottom 0.40 eV above r²SCAN's, whose gap is 5.23 eV with the supercell's settings. Unless it is said below, a deep level stays put while those edges move, so its depth changes by that edge's shift.", "The defect's levels aren't settled, since at a charge of −3 a run didn't finish or didn't settle.", "The study goes on without counting those runs of the defect, so none of the numbers below is settled. That leaves no calculated state at a charge of −3, though one there may be stable. It may lie far lower, so any formation energy below may be far too high, and any charge beyond those that were calculated is a guess. As the Fermi level rises through the gap, the defect's charge goes from +2 to 0, then −1, then −2. (+2/0) isn't settled: at a charge of 0, a further hole may well be held like the one before it, but this method can't show by how much. The charge of +2 may not be stable at all, since the state at a charge of 0 may lie lower. (0/−1) isn't settled: at a charge of 0, a further hole may well be held like the one before it, but this method can't show by how much. (−1/−2) lies 4.23 eV above the valence-band top and 2.22 eV below the conduction-band bottom.", "At a charge of −2, with four unpaired electrons and 94% of the atoms' spin on one Fe, it has 6 O at 2.13 to 2.28 Å, where Zr had 8 O at 2.14 to 2.27 Å (of which 2 O are now 2.61 Å away). At a charge of −1, with five unpaired electrons and 86% of the atoms' spin on one Fe, it has 8 O at 2.09 to 2.35 Å, where Zr had 8 O at 2.14 to 2.27 Å. At a charge of +2, it has 5 O at 1.58 to 1.95 Å, where Zr had 8 O at 2.14 to 2.27 Å (of which 3 O are now 2.74 to 2.89 Å away), and lies 0.6 Å off the site, and one O atom has moved 1.2 Å towards the defect's site.", "Formation energy, not settled: 1.13 eV with the Fermi level in mid-gap (4.06 eV at the valence-band top and −4.32 eV at the conduction-band bottom), under the conditions of growth that favour the defect most, with chemical potentials, counted from the elements at 0 K, of −2.59 eV for Fe and −9.29 eV for Zr, in equilibrium with O₂ gas at 1000 K and 1 bar, solid Fe₂O₃ from the Materials Project and solid SiO₂ from the Materials Project. Where the energy is below zero, the defect would form until it had moved the Fermi level.", "At a charge of −2 the defect can capture a hole from the valence-band top, which frees 4.23 eV. Its luminescence isn't settled, since its levels aren't, so these numbers are only for information. The atoms then move, by 1.8 amu^½ Å in mass-weighted distance, and give 0.88 eV to phonons, so the emission peaks at 3.34 eV. Of that relaxation, 0.32 eV is the correction for the cell's size, mostly for the ions' polarisation beyond it. The motion and its forces are only those within the cell. By the forces that set off that motion, the phonons' mean energy is 76 meV, and so the Huang–Rhys factor is 12. That makes the band 0.61 eV wide at half its height in the cold, and 0.64 eV at 300 K. The two states' parabolas cross 3.2 eV up, which is the classical barrier to capture without light. Any error in HSE06's gap passes into these energies.", "At a charge of −3 and −4 at least one starting structure didn't settle, or moved atoms too far out for this cell, and is left out. Where Fe has a partly filled d or f shell, its levels are less sure, since r²SCAN misplaces such a shell. At a charge of +2 a state with four unpaired electrons lay lowest in PBEsol, but had some of its charge in a band. So the one that was kept, with no unpaired electrons, may be an excited state, and that charge more stable than it seems.", "These further numbers aren't settled. States at a charge of +1 and 0 aren't counted, since some of the charge is in a band. If they are counted, then by r²SCAN's own states, at +2, +1, 0, −1, −2 and −4, (+2/0) lies 0.07 eV above the valence-band top, (0/−1) lies 0.15 eV above the valence-band top and the metastable (+2/+1) lies 0.29 eV above the valence-band top. A carrier in a wide orbital is counted from its band edge there, and moves with it from r²SCAN to HSE06. The energy of so spread a hole depends on the cell. At its one k-point, the perfect crystal's highest filled level lies 0.02 eV below the valence-band top.", "The chemical potentials rest on energies at 0 K in r²SCAN, by our DFT code, of the elements, the host and any competing phases, each relaxed within its symmetry and searched for lower magnetic states in small cells. Those phases were picked from lists of known and predicted crystals by earlier calculations and learned potentials' estimates, so one may have been missed. Unmeasured cells that seem to be only the host with a little of the guest weren't counted."], "on HSE06": ["The defect's levels aren't settled, since at a charge of −3 a run didn't finish or didn't settle. The study goes on without counting those runs of the defect, so none of the numbers below is settled. That leaves no calculated state at a charge of −3, though one there may be stable. It may lie far lower, so any formation energy below may be far too high, and any charge beyond those that were calculated is a guess.", "Our DFT code then relaxed the perfect cell and five of the defect's structures in HSE06, on the same lattice. The perfect cell's atoms moved by up to 0.01 Å, which gained 0.02 eV, and the defect's structures were given the same moves beforehand. The valence-band top and the gap of 6.46 eV are HSE06's by our DFT code for the crystal's own cell, whose atoms were relaxed likewise, but on a k-mesh and with its symmetry kept. That widened the gap by 0.01 eV.", "At each structure's end our DFT code searched for a lower electronic state, with the net spin free. The atoms were held in that search, so it can miss a state that is lower only once they have moved. At a charge of +2 the state that counts is that search's, with four unpaired electrons, and lies 2.28 eV below the state with no net spin from which the search began, which is part of its gain on relaxing.", "As the Fermi level rises through the gap, the defect's charge goes from +2 to −1, then −2. (+2/−1) isn't settled: at a charge of +1, a further electron may well be held like the one before it, but this method can't show by how much. Whatever that state's energy, the charges +2 and 0 cross 0.73 eV above the valence-band top and 5.72 eV below the conduction-band bottom. The charge of −1 may not be stable at all, since the state at a charge of +1 may lie lower. (−1/−2) lies 3.85 eV above the valence-band top and 2.61 eV below the conduction-band bottom.", "Counting from the valence-band top, the study from r²SCAN's energies, in HSE06's gap of 6.45 eV on r²SCAN's structure, has (+2/0) not settled; (0/−1) not settled; (−1/−2) at 4.23 eV.", "At a charge of −2, with four unpaired electrons and 93% of the atoms' spin on one Fe, it has 8 O at 2.15 to 2.60 Å, where Zr had 8 O at 2.14 to 2.27 Å. At a charge of −1, with five unpaired electrons and 86% of the atoms' spin on one Fe, it has 8 O at 2.09 to 2.34 Å, where Zr had 8 O at 2.14 to 2.27 Å. At a charge of +2, with four unpaired electrons and 74% of the atoms' spin on one Fe, it has 6 O at 1.84 to 2.19 Å, where Zr had 8 O at 2.14 to 2.27 Å (of which 2 O are now 2.40 to 2.92 Å away), and lies 0.5 Å off the site, and one O atom has moved 1.4 Å off its site, and two O have formed a bond of 1.30 Å.", "The defect's own relaxation in HSE06 gained 3.39 eV at +2, 0.37 eV at 0, 0.00 eV at −1 and 0.01 eV at −2.", "At a charge of −2 the defect can capture a hole from the valence-band top, which frees 3.85 eV. Its luminescence isn't settled, since its levels aren't, so these numbers are only for information. The atoms then move, by 1.8 amu^½ Å in mass-weighted distance, and give 0.96 eV to phonons, so the emission peaks at 2.89 eV. Of that relaxation, 0.34 eV is the correction for the cell's size, mostly for the ions' polarisation beyond it. The motion and its forces are only those within the cell. By the forces that set off that motion, the phonons' mean energy is 78 meV, and so the Huang–Rhys factor is 12. That makes the band 0.65 eV wide at half its height in the cold, and 0.68 eV at 300 K. The two states' parabolas cross 2.2 eV up, which is the classical barrier to capture without light. Any error in HSE06's gap passes into these energies.", "At a charge of −3 and −4 at least one starting structure didn't settle, or moved atoms too far out for this cell, and is left out. Where Fe has a partly filled d or f shell, its levels are less sure, since its starting structures and spins come from semilocal functionals, and a hybrid too can misplace such a shell.", "These further numbers aren't settled. By HSE06's own states, at +2, 0, −1 and −2, (+2/−1) lies 0.70 eV above the valence-band top."], "on DD-RSH-CAM": ["The defect's levels aren't settled, since at a charge of −3 a run didn't finish or didn't settle. The study goes on without counting those runs of the defect, so none of the numbers below is settled. That leaves no calculated state at a charge of −3, though one there may be stable. It may lie far lower, so any formation energy below may be far too high, and any charge beyond those that were calculated is a guess.", "Our DFT code then relaxed the perfect cell and five of the defect's structures in DD-RSH-CAM, on the same lattice. The perfect cell's atoms moved by up to 0.01 Å, which gained 0.13 eV, and the defect's structures were given the same moves beforehand. The valence-band top and the gap of 8.00 eV are DD-RSH-CAM's by our DFT code for the crystal's own cell, whose atoms were relaxed likewise, but on a k-mesh and with its symmetry kept. That narrowed the gap by 0.01 eV. DD-RSH-CAM's share of exact exchange falls from 100% at short range to 26% at long range, which is the inverse of the crystal's electronic permittivity, and is half way between at 0.3 Å. Where a band edge is made of d levels whose shell isn't full, DD-RSH-CAM's gap can be far too wide: by 1 to 3 eV in the monoxides from MnO to NiO (Liu et al., 2020, J. Phys.: Condens. Matter 32, 015502). In our tests it is 0.7 eV too wide in TiO₂, whose shell is empty, and in LiCoO₂, whose cobalt has no moment, it is 6.5 eV where HSE06 gives 4.2.", "At each structure's end our DFT code searched for a lower electronic state, with the net spin free. The atoms were held in that search, so it can miss a state that is lower only once they have moved. At a charge of +2 the state that counts is that search's, with four unpaired electrons, and lies 5.11 eV below the state with no net spin from which the search began, which is part of its gain on relaxing.", "As the Fermi level rises through the gap, the defect's charge goes from +2 to 0, then −1, then −2. (+2/0) isn't settled: at a charge of +1, a further electron may well be held like the one before it, but this method can't show by how much. Whatever that state's energy, the charges +2 and 0 cross 1.77 eV above the valence-band top and 6.23 eV below the conduction-band bottom. The charge of 0 may not be stable at all, since the state at a charge of +1 may lie lower. (0/−1) lies 1.78 eV above the valence-band top and 6.22 eV below the conduction-band bottom. (−1/−2) lies 5.09 eV above the valence-band top and 2.91 eV below the conduction-band bottom.", "Counting from the valence-band top, the study from r²SCAN's energies, in HSE06's gap of 6.4 eV, has (+2/0) not settled; (0/−1) not settled; (−1/−2) at 4.23 eV. That puts (−1/−2) 2.22 eV below HSE06's conduction-band bottom.", "At a charge of −2, with four unpaired electrons and 94% of the atoms' spin on one Fe, it has 8 O at 2.17 to 2.58 Å, where Zr had 8 O at 2.15 to 2.26 Å. At a charge of −1, with five unpaired electrons and 90% of the atoms' spin on one Fe, it has 8 O at 2.10 to 2.34 Å, where Zr had 8 O at 2.15 to 2.26 Å. At a charge of 0, with four unpaired electrons and 77% of the atoms' spin on one Fe, it has 7 O at 2.00 to 2.44 Å, where Zr had 8 O at 2.15 to 2.26 Å (of which 1 O is now 2.82 Å away), and lies 0.3 Å off the site. At a charge of +2, with four unpaired electrons and 76% of the atoms' spin on one Fe, it has 6 O at 1.84 to 2.19 Å, where Zr had 8 O at 2.15 to 2.26 Å (of which 2 O are now 2.44 to 2.94 Å away), and lies 0.5 Å off the site, and one O atom has moved 1.4 Å off its site, and two O have formed a bond of 1.28 Å.", "The defect's own relaxation in DD-RSH-CAM gained 7.33 eV at +2, 0.99 eV at 0, 0.01 eV at −1 and 0.04 eV at −2.", "At a charge of −2 the defect can capture a hole from the valence-band top, which frees 5.09 eV. Its luminescence isn't settled, since its levels aren't, so these numbers are only for information. The atoms then move, by 1.8 amu^½ Å in mass-weighted distance, and give 1.04 eV to phonons, so the emission peaks at 4.05 eV. Of that relaxation, 0.35 eV is the correction for the cell's size, mostly for the ions' polarisation beyond it. The motion and its forces are only those within the cell. By the forces that set off that motion, the phonons' mean energy is 80 meV, and so the Huang–Rhys factor is 13. That makes the band 0.68 eV wide at half its height in the cold, and 0.71 eV at 300 K. The two states' parabolas cross 3.9 eV up, which is the classical barrier to capture without light. Any error in DD-RSH-CAM's gap passes into these energies.", "At a charge of −3 and −4 at least one starting structure didn't settle, or moved atoms too far out for this cell, and is left out. Where Fe has a partly filled d or f shell, its levels are less sure, since its starting structures and spins come from semilocal functionals, and a hybrid too can misplace such a shell."]}, "run_times": ["HSE06 single point, with a search for lower states, in our DFT code, 2 runs (96 atoms): 1,209 to 1,372 s each on 8 vCPUs (Intel Xeon).", "HSE06 relaxation, with a search for lower states, in our DFT code, 6 runs (96 atoms): 445 to 22,023 s each on 8 vCPUs (Intel Xeon).", "HSE06 band edges of the host in our DFT code (12 atoms): 14 s on 16 vCPUs (AMD EPYC).", "HSE06 relaxation of the host's own cell in our DFT code (12 atoms): 37 s on 8 vCPUs (Intel Xeon).", "HSE06 band edges of the host in our DFT code (12 atoms): 145 s on 8 vCPUs (Intel Xeon).", "DD-RSH-CAM single point, with a search for lower states, in our DFT code, 2 runs (96 atoms): 566 to 2,122 s each on 8 vCPUs (AMD EPYC, Intel Xeon).", "DD-RSH-CAM relaxation, with a search for lower states, in our DFT code, 6 runs (96 atoms): 405 to 24,394 s each on 8 vCPUs (AMD EPYC, Intel Xeon).", "DD-RSH-CAM band edges of the host in our DFT code (12 atoms): 18 s on 16 vCPUs (AMD EPYC).", "DD-RSH-CAM relaxation of the host's own cell in our DFT code (12 atoms): 68 s on 8 vCPUs (AMD EPYC).", "DD-RSH-CAM band edges of the host in our DFT code (12 atoms): 216 s on 8 vCPUs (Intel Xeon)."]}